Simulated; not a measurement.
{"formula": "SrCuGaGe2", "space_group": "I-4m2", "property": "plasma frequency and Fermi velocity", "method": {"name": "r²SCAN", "program": "The DFT code and BoltzTraP2 26.3.1", "known_error": "In our tests on 28 metals, its plasma frequencies missed the measured ones by 13% in the median and were mostly too high, most of all in the magnets Fe and FeSn, at 1.7 and 2.6 times the measured."}, "notes": ["BoltzTraP2 interpolated the bands from 3562 irreducible k-points. The sums over the Fermi surface are at 300 K, without spin–orbit coupling. The plasma frequency is Drude's, unscreened. All electrons are taken to have one mean free path λ, which isn't calculated. Correlations that make electrons heavier are left out."], "structure": {"cell": {"a": 4.367, "c": 10.376}, "sites": [["Sr", "2a", 0, 0, 0], ["Cu", "2c", 0, 0.5, 0.25], ["Ga", "2d", 0, 0.5, 0.75], ["Ge", "4e", 0, 0, 0.3784]], "relaxed_in": "r²SCAN", "starting_structure": "a calculated one from the Alexandria database"}, "values": {"plasma_frequency_eV": 3.2, "rms_fermi_velocity_1e5_m_per_s": 6.38, "resistivity_times_mean_free_path_1e-16_ohm_m2": 33.3, "lowest_plasma_frequency_eV": 2.81, "highest_plasma_frequency_eV": 3.37, "resistivity_times_mean_free_path_along_best_axis_1e-16_ohm_m2": 30.5, "resistivity_times_mean_free_path_along_worst_axis_1e-16_ohm_m2": 40.8}, "ground_state": {"method": "r²SCAN", "program": "dft", "energy_above_hull_meV_per_atom": 48, "magnetic_order": "none"}, "notes_on_the_results": {"notes": ["The plasma frequency is 3.37 eV in the ab plane and 2.81 along c, with a root mean square of 3.20. On their own k-mesh, these sums have 0.19 states per eV and atom at the Fermi level.", "The resistivity times λ is 30.5 × 10⁻¹⁶ Ω m² in the ab plane and 40.8 along c, with a harmonic mean of 33.3."]}, "run_times": {"this_property": ["r²SCAN single point with band energies, 6 runs (5 atoms, 512 k-points): from 18 s (bands at 89 k-points) to 35 s (bands at 320 k-points) on 4 vCPUs (AMD EPYC), summing to 3.0 min.", "r²SCAN single point with band energies, 4 runs (5 atoms, 512 k-points): from 13 s (bands at 444 k-points) to 22 s (bands at 1,781 k-points) on 16 vCPUs (AMD EPYC), summing to 72 s.", "BoltzTraP2, band interpolation and Boltzmann transport, 4 runs (5 atoms): from 6 s (3 bands, 89 irreducible k-points) to 15 s (4 bands, 1,224 irreducible k-points) on 4 vCPUs (AMD EPYC), summing to 39 s.", "BoltzTraP2, band interpolation and Boltzmann transport (5 atoms, 4 bands, 3,562 irreducible k-points): 67 s on 32 vCPUs (AMD EPYC).", "Together these used 69 vCPU-minutes."]}}